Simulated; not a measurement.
{"material": "amorphous SiO₂/largely crystalline HfO₂ with an oxide layer of 75% Ca and 25% Na", "family": "dipole layers between amorphous silica and largely crystalline hafnia", "design": {"dopant": "Ca", "codopant": "Na", "share": 25}, "added_cations_1e14_per_cm2": {"Ca": 5.44, "Na": 1.81}, "method": "Learned potentials made this structure. NEP89 quenched the two films, and PET-MAD relaxed them, and then, with every mass set to 25 u, melted the middle of the stack at 5000 K, held it at 3200 K for 4.5 ps, cooled it to 1400 K in 9 ps and then to 100 K, and relaxed it. r²SCAN at 500 eV (PAW, Γ point, dipole correction) then relaxed it for up to 12 steps, towards 0.12 eV/Å. Atoms tagged 0 stayed where the potentials put them, and those tagged 2 moved as one body. The undoped stacks' and crystalline oxides' values were calculated beforehand in the DFT code, with the same PAW files. A threshold shift is the vacuum step of a blank, which is the same stack with a layer of HfO₂, less this stack's.", "check_against_measurements": "This method missed its check: for six elements, differences between mean shifts were 0.32 V off, where 0.25 was allowed and predicting no change gives 0.44. That supports a large change's direction, and not its size. The other quantities are unchecked. No measured shift was compared for Ca. No measured shift was compared for Na.", "limits": "There is no silicon channel, gate metal or fixed charge, and the layer was put at the interface by hand. The potentials have no explicit long-range electrostatics. PET-MAD's energies favour large dipoles more than r²SCAN's do, so it probably exaggerates differences between layers. The slab's free faces can set its gap. The melt's height is fixed by an assumed volume for each oxide, which the added thickness mostly repeats.", "note": "This is one small glass. Its step scatters from glass to glass by 0.6 to 1.2 V, depending on the layer, so only the mean of many is a prediction. A state's shares are as the DFT code divides it among the atoms, and another division would give other shares.", "zero_of_the_shifts": "The blank only adds HfO₂ to HfO₂, which should shift nothing, yet its vacuum step lies 0.26 ± 0.05 V from that of the stack with no layer, for an unknown cause. So the zero of these shifts is unsure by about that much, and those from the blank were mostly more negative than the measured ones.", "threshold_shift_of_all_cells_V": {"mean": -1.138, "standard_error": 0.086, "cells": 128, "mean_from_the_stack_with_no_layer": -0.874}, "r2SCAN": {"vacuum_step_hafnia_less_silica_eV": -0.3, "slab_gap_eV": 4.043, "highest_filled_state_shares": {"Si": 0.0, "O": 0.95, "Hf": 0.04, "Ca": 0.0, "Na": 0.0}, "lowest_empty_state_shares": {"Si": 0.09, "O": 0.63, "Hf": 0.08, "Ca": 0.16, "Na": 0.03}, "threshold_shift_V": -1.244, "largest_force_left_eV_per_angstrom": 0.071, "dopants": {"Ca": {"effective_coordination_number": 4.5, "oxygen_bond_angstrom": 2.325, "share_of_its_oxygens_on_Si": 0.48, "share_of_its_oxygens_on_Hf": 0.7}, "Na": {"effective_coordination_number": 4.29, "oxygen_bond_angstrom": 2.379, "share_of_its_oxygens_on_Si": 0.11, "share_of_its_oxygens_on_Hf": 0.89}}, "Si_O_Si_bridges": 43, "oxygens_on_one_Si": 10, "O_O_bonds": 0}, "structure_from_the_learned_potentials": {"cell_angstrom": [10.5, 10.5, 28.0], "elements": "Si O Si Si Si O O O O Si O O Si O O O O O Si O O Si O O Si Si O Si O Si O O O O Si O O Si O Si O O O Si Si O Si Si Si O Si O O O Si O O O O O O O O Si O O O O O Si O O Hf O Hf O O O O O O Hf O O O Hf Hf O Hf O O Hf Hf Hf O O Hf O Hf O O Hf Hf Hf O Hf O O O Hf O O Hf Hf Hf O O O O O O Hf O O Hf O O O O O O O O O O Hf O O Hf Hf O O O O O Ca Ca Na Ca O O Na Ca O O O Ca Ca O", "tags": "000010011100010000011100110110011101101110000110110000111001101111001000221212122212212122222111211121122122221122122121122111222221111112111111111111111111111", "positions_angstrom": [[8.664, 9.329, 6.048], [10.185, 8.838, 5.987], [7.684, 6.596, 5.901], [7.259, 2.282, 8.327], [7.914, 8.272, 13.841], [2.057, 10.131, 5.969], [5.978, 1.662, 7.534], [2.8, 5.168, 10.704], [8.125, 1.724, 15.096], [2.837, 2.356, 8.926], [9.453, 3.037, 5.055], [3.985, 9.291, 7.445], [4.941, 5.082, 6.075], [10.329, 0.206, 9.313], [10.035, 4.465, 7.304], [1.264, 8.725, 8.033], [8.048, 9.364, 7.568], [1.68, 3.224, 8.101], [7.469, 8.053, 8.368], [6.697, 3.518, 13.968], [3.687, 7.312, 9.434], [3.209, 10.474, 10.714], [6.226, 5.941, 5.558], [8.746, 0.332, 5.438], [5.298, 4.378, 8.993], [3.976, 6.272, 10.666], [8.416, 2.32, 7.212], [9.175, 0.849, 10.292], [4.17, 3.235, 9.127], [5.539, 1.998, 5.988], [4.389, 0.881, 5.717], [9.315, 8.654, 14.58], [10.217, 8.264, 10.243], [7.843, 1.372, 9.531], [3.386, 0.126, 6.759], [2.728, 1.52, 10.356], [0.455, 5.001, 9.746], [2.026, 5.938, 5.922], [8.676, 10.145, 11.281], [8.208, 3.282, 14.618], [6.774, 3.706, 8.928], [6.88, 1.986, 5.065], [7.811, 8.13, 5.3], [4.512, 8.522, 8.746], [0.859, 4.606, 8.218], [9.697, 2.046, 11.22], [0.036, 2.578, 12.522], [1.22, 8.806, 6.412], [0.677, 9.296, 9.435], [5.318, 5.358, 10.304], [9.922, 4.499, 5.675], [8.8, 5.603, 5.279], [1.813, 5.718, 7.523], [5.887, 7.891, 8.227], [1.238, 5.148, 11.209], [0.967, 6.39, 12.165], [8.472, 4.428, 15.762], [4.932, 5.23, 7.678], [3.539, 5.602, 5.456], [1.912, 9.481, 10.473], [1.035, 3.725, 11.999], [0.9, 5.006, 5.158], [4.454, 9.762, 9.896], [8.801, 8.536, 10.998], [7.7, 8.063, 9.93], [7.323, 6.873, 14.44], [4.967, 3.49, 5.764], [1.839, 7.519, 5.669], [3.408, 10.343, 12.311], [8.409, 1.913, 5.641], [7.998, 6.759, 7.516], [3.024, 1.074, 8.002], [6.355, 5.185, 21.42], [7.467, 3.435, 21.129], [4.805, 0.099, 18.822], [10.188, 10.433, 20.932], [4.509, 5.203, 14.714], [7.797, 1.686, 22.943], [8.426, 7.748, 12.323], [4.988, 1.682, 22.895], [10.187, 3.428, 20.927], [3.691, 10.432, 22.518], [2.244, 9.32, 14.925], [2.219, 10.432, 21.126], [7.468, 10.437, 21.13], [2.095, 1.714, 17.581], [1.103, 1.682, 21.408], [3.451, 7.595, 17.559], [1.105, 8.682, 21.411], [2.546, 8.683, 22.941], [2.546, 1.685, 22.934], [8.943, 3.432, 22.516], [1.105, 5.181, 21.409], [10.167, 3.43, 18.862], [0.855, 3.324, 17.348], [1.823, 1.562, 15.595], [6.356, 8.686, 21.418], [8.855, 4.974, 18.647], [10.118, 6.944, 18.741], [0.672, 10.488, 17.229], [4.939, 10.435, 20.935], [4.728, 6.759, 18.838], [1.924, 8.792, 17.092], [8.942, 10.435, 22.518], [7.799, 5.183, 22.945], [4.853, 3.461, 15.369], [10.24, 1.683, 22.888], [4.989, 5.184, 22.894], [2.217, 6.932, 21.127], [6.352, 1.686, 21.419], [8.964, 1.805, 18.681], [3.191, 10.303, 17.663], [3.691, 6.931, 22.519], [3.689, 3.432, 22.518], [9.898, 10.46, 18.796], [10.186, 6.931, 20.928], [4.989, 8.682, 22.891], [3.581, 1.826, 19.066], [2.546, 5.182, 22.94], [6.147, 3.614, 16.999], [6.08, 1.703, 19.219], [8.945, 6.933, 22.519], [7.799, 8.689, 22.945], [8.765, 8.65, 19.211], [4.763, 3.431, 18.751], [6.21, 5.147, 19.208], [4.938, 6.933, 20.935], [10.241, 5.18, 22.884], [4.938, 3.433, 20.936], [2.218, 3.434, 21.123], [10.241, 8.678, 22.887], [8.619, 10.123, 17.157], [0.901, 8.636, 19.119], [5.865, 8.677, 19.304], [8.576, 7.02, 17.21], [7.355, 8.672, 17.77], [0.767, 5.3, 19.319], [7.467, 6.936, 21.135], [2.605, 0.689, 14.114], [7.374, 5.297, 17.416], [3.634, 3.142, 16.923], [6.093, 6.923, 17.312], [0.889, 1.591, 19.32], [6.807, 9.417, 13.807], [9.437, 3.32, 13.515], [9.941, 0.21, 15.298], [5.982, 5.682, 13.068], [4.957, 7.503, 15.473], [9.658, 6.515, 15.279], [4.383, 1.732, 14.338], [3.679, 5.097, 18.88], [2.118, 5.227, 17.339], [6.385, 0.963, 13.54], [4.219, 6.979, 12.077], [0.695, 7.116, 16.941], [0.814, 1.313, 13.192], [2.286, 8.083, 12.677], [7.339, 1.511, 17.264], [5.995, 10.194, 17.258]]}, "structure_after_r2SCAN": {"cell_angstrom": [10.5, 10.5, 28.0], "elements": "Si O Si Si Si O O O O Si O O Si O O O O O Si O O Si O O Si Si O Si O Si O O O O Si O O Si O Si O O O Si Si O Si Si Si O Si O O O Si O O O O O O O O Si O O O O O Si O O Hf O Hf O O O O O O Hf O O O Hf Hf O Hf O O Hf Hf Hf O O Hf O Hf O O Hf Hf Hf O Hf O O O Hf O O Hf Hf Hf O O O O O O Hf O O Hf O O O O O O O O O O Hf O O Hf Hf O O O O O Ca Ca Na Ca O O Na Ca O O O Ca Ca O", "tags": "000010011100010000011100110110011101101110000110110000111001101111001000221212122212212122222111211121122122221122122121122111222221111112111111111111111111111", "positions_angstrom": [[8.664, 9.329, 6.048], [10.185, 8.838, 5.987], [7.684, 6.596, 5.901], [7.259, 2.282, 8.327], [8.012, 8.264, 13.792], [2.057, 10.131, 5.969], [5.978, 1.662, 7.534], [2.825, 5.202, 10.661], [8.252, 1.742, 14.924], [2.842, 2.36, 8.925], [9.453, 3.037, 5.055], [3.985, 9.291, 7.445], [4.941, 5.082, 6.075], [10.322, 0.186, 9.238], [10.035, 4.465, 7.304], [1.264, 8.725, 8.033], [8.048, 9.364, 7.568], [1.68, 3.224, 8.101], [7.469, 8.053, 8.368], [6.822, 3.536, 13.799], [3.684, 7.318, 9.419], [3.232, 10.474, 10.678], [6.226, 5.941, 5.558], [8.746, 0.332, 5.438], [5.304, 4.377, 8.988], [4.005, 6.29, 10.65], [8.416, 2.32, 7.212], [9.198, 0.837, 10.241], [4.184, 3.229, 9.116], [5.539, 1.998, 5.988], [4.389, 0.881, 5.717], [9.441, 8.656, 14.457], [10.243, 8.241, 10.205], [7.837, 1.359, 9.522], [3.386, 0.126, 6.759], [2.756, 1.525, 10.351], [0.465, 5.02, 9.738], [2.026, 5.938, 5.922], [8.731, 10.134, 11.244], [8.329, 3.299, 14.444], [6.784, 3.71, 8.912], [6.88, 1.986, 5.065], [7.811, 8.13, 5.3], [4.512, 8.522, 8.746], [0.859, 4.606, 8.218], [9.785, 2.049, 11.094], [0.146, 2.552, 12.398], [1.22, 8.806, 6.412], [0.686, 9.3, 9.422], [5.34, 5.367, 10.284], [9.922, 4.499, 5.675], [8.8, 5.603, 5.279], [1.813, 5.718, 7.523], [5.887, 7.891, 8.227], [1.276, 5.159, 11.189], [1.004, 6.373, 12.179], [8.623, 4.446, 15.568], [4.932, 5.23, 7.678], [3.539, 5.602, 5.456], [1.921, 9.504, 10.446], [1.162, 3.697, 11.907], [0.9, 5.006, 5.158], [4.474, 9.776, 9.854], [8.838, 8.522, 10.97], [7.715, 8.064, 9.921], [7.421, 6.879, 14.404], [4.967, 3.49, 5.764], [1.839, 7.519, 5.669], [3.493, 10.292, 12.247], [8.409, 1.913, 5.641], [7.998, 6.759, 7.516], [3.024, 1.074, 8.002], [6.542, 5.212, 21.231], [7.654, 3.462, 20.94], [4.986, 0.125, 18.636], [10.375, 10.46, 20.743], [4.637, 5.231, 14.564], [7.984, 1.713, 22.754], [8.482, 7.706, 12.274], [5.176, 1.709, 22.706], [10.374, 3.455, 20.739], [3.878, 10.459, 22.329], [2.385, 9.333, 14.793], [2.406, 10.458, 20.937], [7.655, 10.464, 20.941], [2.254, 1.741, 17.417], [1.29, 1.709, 21.22], [3.632, 7.634, 17.406], [1.292, 8.709, 21.222], [2.734, 8.71, 22.752], [2.733, 1.712, 22.746], [9.13, 3.459, 22.327], [1.292, 5.208, 21.221], [10.338, 3.462, 18.681], [1.024, 3.356, 17.172], [1.898, 1.604, 15.428], [6.543, 8.713, 21.229], [9.032, 4.99, 18.418], [10.29, 6.951, 18.553], [0.84, 10.51, 17.067], [5.126, 10.462, 20.746], [4.917, 6.781, 18.662], [2.084, 8.809, 16.975], [9.129, 10.462, 22.329], [7.986, 5.21, 22.757], [4.98, 3.487, 15.207], [10.428, 1.71, 22.699], [5.176, 5.211, 22.705], [2.404, 6.959, 20.939], [6.54, 1.712, 21.23], [9.138, 1.831, 18.503], [3.365, 10.337, 17.475], [3.878, 6.958, 22.331], [3.876, 3.459, 22.33], [10.058, 10.494, 18.623], [10.373, 6.958, 20.739], [5.176, 8.709, 22.702], [3.756, 1.852, 18.888], [2.733, 5.209, 22.751], [6.3, 3.641, 16.802], [6.256, 1.727, 19.028], [9.132, 6.96, 22.33], [7.986, 8.716, 22.756], [8.943, 8.675, 19.026], [4.934, 3.455, 18.572], [6.399, 5.179, 19.012], [5.125, 6.96, 20.746], [10.428, 5.207, 22.696], [5.125, 3.46, 20.747], [2.405, 3.461, 20.934], [10.428, 8.705, 22.698], [8.784, 10.162, 16.984], [1.088, 8.65, 18.932], [6.054, 8.707, 19.114], [8.757, 7.045, 17.029], [7.538, 8.695, 17.585], [0.94, 5.327, 19.127], [7.654, 6.963, 20.946], [2.729, 0.71, 14.008], [7.532, 5.334, 17.212], [3.778, 3.165, 16.749], [6.259, 6.952, 17.123], [1.064, 1.619, 19.136], [6.91, 9.41, 13.724], [9.556, 3.329, 13.351], [10.088, 0.23, 15.157], [6.118, 5.723, 12.966], [5.052, 7.542, 15.343], [9.866, 6.51, 15.106], [4.502, 1.748, 14.19], [3.867, 5.124, 18.7], [2.298, 5.242, 17.157], [6.512, 0.964, 13.452], [4.276, 7.008, 12.043], [0.873, 7.127, 16.753], [0.912, 1.275, 13.038], [2.354, 8.091, 12.701], [7.504, 1.542, 17.103], [6.162, 10.22, 17.07]]}, "run_times": ["melt and quench of 2 cells with the learned potential PET-MAD, 64 runs (159 atoms): 2,047 to 5,089 s each on 4 vCPUs (AMD EPYC, Intel Xeon).", "r²SCAN relaxation, 128 runs (159 atoms): 94 to 1,174 s each on 16 vCPUs (AMD EPYC, Intel Xeon).", "HSE06 single point, 4 runs (159 atoms): 416 to 817 s each on 16 vCPUs (AMD EPYC, Intel Xeon)."]}